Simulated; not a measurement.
{"subject": "A step of wet etching: the Hf–O bond of Hf(OH)₃–OTi(OH)₃, attacked in water by H₃O⁺ (hydrolysis), with 3 further water molecules", "context": "The cluster is a free molecule that stands for one site of doped or mixed HfO₂, with no lattice to hold it. A metal starts with at most four neighbours here, fewer than it has in many solids, and so may react far more easily than its film. Its levels include its uptake of water, which is taken to be fast, so they aren't like for like with a nonmetal's. It can take up only the case's own few waters, which it shares with any second metal, so it may still have too few. The etchant is met in acid baths. Clusters and etchants are crossed systematically, so this needn't be a workable etch, and one step's rate isn't a film's etch rate.", "cluster_smiles": "[OH][Ti]([OH])([OH])[O:2][Hf:1]([OH])([OH])[OH]", "etchant_smiles": "[OH3+:3]", "numbered_atoms": "1 is the centre, 2 leaves it, and 3 or an atom like it attacks. Protons on N, O, S and halogens are free to move, so the names are of the starting forms.", "total_charge": 1, "method": {"search": "A learned potential (OrbMol-v2), with a correction for the solvent that we fitted to DFT, searched at random for the complexes, intermediates and saddles, with protons passing directly or by way of the other molecules. It kept only paths on which the named etchant breaks the named bond, though a water may bind the centre too, and which leave the cluster's other bonds whole. So an attack by another of the molecules, on another bond or on a capping group may be faster. It also left out structures with a further bridge to a metal, which can be much lower. Most of that search ran on a quicker network that we taught to copy the potential, which then refined the lowest. A second search tried more of the waters on each metal, and other ways of sharing them and their protons, at the minima and saddles of the likelier paths, and a third did so again at those that then seemed to decide the barrier. DFT converged those that seemed clearly lower, and ωB97M-V chose among them. B3LYP-D4 binds each of a metal's ligands about 10 kJ/mol more weakly than ωB97M-V. That, and its liking for H₃O⁺, were then allowed for in choosing those forms, the paths and the side wells. All structures are closed shells, so no path by way of radicals, or of the solid's own electrons and holes, was searched.", "structures_and_vibrations": "B3LYP-D4 in PySCF, in a C-PCM continuum of water with SMD's radii (but at least 2 Å for metals), then converged the lowest candidates, followed each saddle downhill to both its ends by relaxations in short steps, and gave the vibrations, by differences of its forces. Its basis is def2-SVP on H to F, and def2-TZVP on heavier atoms without the main groups' f functions, with diffuse functions on N, chalcogens and halogens. Every structure, vibration and energy here is from DFT or beyond. ", "energies": "Final energies are single points by PySCF, in the def2-TZVPD basis with density fitting, in SMD's continuum of water at 25 °C, with SMD18's radii for Br and I and at least 2 Å for each metal. Elements past Kr have def2's scalar-relativistic core potentials, and there is no other relativity, no spin–orbit coupling and no counterpoise correction. The second continuum is C-PCM, with 1.2 times the van der Waals radii (1.32 Å for H, and at least 2.4 Å for metals) and no surface tensions. The values in a vacuum are on the same structures. There most ions with two or more negative charges don't bind their last electrons, which only the basis holds in. CCSD(T) is a composite estimate of its basis limit in a vacuum, with ωB97M-V's solvation energy added: Hartree–Fock in quadruple zeta, MP2's correlation extrapolated from triple and quadruple zeta (both by PySCF), and Psi4's DLPNO-CCSD(T) less its local MP2 in triple zeta, with its normal cut-offs, but for a tight one on pairs and looser ones on triples. The bases are jun-cc-pV(n+d)Z for H, B to F and Al to Cl, cc-pwCVnZ for the d block, and aug-cc-pwCVnZ less its highest diffuse shell for the heavier p block, with core potentials from Cu on. The d block's outer cores and the heavier p block's d shells are correlated, and other cores are frozen. On 14 small reactions of ours, the local approximation was 0.014 eV (0.6% of their mean size) from canonical CCSD(T) on average, and at most 0.04 eV (3%), and bound every complex a little too weakly.", "charges_and_bond_orders": "Charges, Wiberg's bond orders (both in intrinsic atomic orbitals) and frontier levels are ωB97M-V's in SMD. Atoms are numbered by their lines in that point's own structure, and angles are in degrees.", "free_energies": "A free energy adds to each method's energy the zero-point and thermal terms of a rigid rotor and harmonic oscillator, with Grimme's free-rotor entropy for soft modes, at 1 mol/L. Each state is the lowest arrangement that was found for it, with no symmetry number or entropy of conformers, so values are for one bond. Changes of conformer and of hydrogen bonds, the moves of protons away from an intermediate's centre or within the reactants' and products' complexes, and a metal's uptake of water are all taken to be fast.", "barriers_and_rates": "The barrier is the largest rise in free energy along the path, from the separate reactants, their complex, or any intermediate that is reached before that rise's top. B3LYP-D4, with estimated thermal terms, judges which minima off the path are so reached. But where such a minimum seemed deep enough to raise the barrier, and its way in lay within about 30 kJ/mol of that top, ωB97M-V at 25 °C settles it for all methods. Every method's barrier is along the path that is lowest by ωB97M-V, which needn't be its own lowest. Rates are Eyring's, with no tunnelling or recrossing. The continuum is that of pure water at 25 °C at every temperature, which is a rough stand-in for a hot or concentrated bath, and its own entropy is counted in the energy. Bringing molecules together costs a gas's entropy here, so a barrier from the separate reactants probably grows too fast with temperature, by roughly 15 kJ/mol in 100 K, and these rates give no reliable activation energy."}, "known_errors": "These calculations missed their check against measurements, in every method. On 31 measured rates of molecules in water, ωB97M-V's barriers are 13 kJ/mol (17%) off on average, which is over a hundredfold in rate. It orders 49 of 53 clearly different pairs of molecules' rates rightly, but its differences are about as far off as the measured ones are large. Against 19 etch rates of Si, Ge and their compounds, each taken as one site's barrier, it's 27 kJ/mol (30%) off, and orders only 16 of 21 clear pairs rightly, so it doesn't predict selectivities. Its 22 activation energies are 30 kJ/mol (51%) too low on average. No molecule tested an oxidation, fluoride's attack on Si, or any bond of Si or Ge but Si–O, and nothing tested HfO₂, ZrO₂, a low-k film or any III–V compound but AlN. For metals, ωB97M-V's barriers are 15 kJ/mol (29%) too low on average for eight exchanges on dissolved Al and Ga. Against nine etch rates of metals' oxides they are 44 (54%) too low, and order only 8 of 14 clear pairs rightly. Water's own path also runs in such a bath, so a barrier above water's doesn't mean that this etchant slows the step. In our own tests, three new searches in place of the one, with an earlier and less thorough way of following them up, moved 102 barriers by 4 kJ/mol (6%) on average, 13 of them by over 10, and by at most 26. Converging and vibrating the structures again in a triple-zeta basis on every atom moved 21 smaller cases' barriers by 1.2 kJ/mol (1.4%) on average, and by at most 4. The forces leave out the grid's response. Adding it, on a finer grid, moved 34 structures' free energies by 0.3 kJ/mol on average (0.4% of a typical barrier), and by at most 3.", "separate_reactants": {"about": "The zero of every level is the cluster alone at 1 mol/L, and the etchant together with its waters at 1 mol/L, each in the continuum. Its metal has taken up no more water there, so the other levels include any that it then binds.", "cluster": {"centre": "Hf6", "centre's_charge": 1.89, "centre's_neighbours": [{"atoms": "Hf6–O5", "group": "O(Ti), which leaves", "length_ang": 1.998, "bond_order": 0.81, "charge": -0.8, "hydrogen_bonds_accepted": 0}, {"atoms": "Hf6–O7", "group": "OH", "length_ang": 1.988, "bond_order": 0.88, "charge": -0.87, "hydrogen_bonds_accepted": 0, "angle_from_the_leaving_atom": 112}, {"atoms": "Hf6–O8", "group": "OH", "length_ang": 1.979, "bond_order": 0.9, "charge": -0.86, "hydrogen_bonds_accepted": 0, "angle_from_the_leaving_atom": 114}, {"atoms": "Hf6–O9", "group": "OH", "length_ang": 2.001, "bond_order": 0.81, "charge": -0.85, "hydrogen_bonds_accepted": 1, "angle_from_the_leaving_atom": 101}], "highest_filled_eV": -10.966, "lowest_empty_eV": 0.52}, "etchant_with_its_waters": {"molecules": "H₃O⁺ + 3 H₂O", "highest_filled_eV": -12.24, "imaginary_modes_counted_as_real_per_cm": ["30i"]}}, "mechanism": "hydrolysis, in which the metal's uptake of water isn't counted as a step of its own", "lowest_path_found": [{"point": "the reactants' complex", "molecules": "HfTiH₁₁O₉⁺ + 2 H₂O", "free_energy_at_25_C_kJ_per_mol": {"ωB97M-V": -73.6, "PBE0-D3(BJ)": -60.6, "r²SCAN-D4": -68.9, "LC-ωPBE-D3(BJ)": -70.9, "ωB97M-V in C-PCM": -98.9}, "energy_without_thermal_terms_by_ωB97M-V_kJ_per_mol": -154.6, "centre": "Hf6", "centre's_charge": 1.74, "centre's_neighbours": [{"atoms": "Hf6–O5", "group": "O(Ti), which leaves", "length_ang": 2.088, "bond_order": 0.61, "charge": -0.74, "hydrogen_bonds_accepted": 0}, {"atoms": "Hf6–O7", "group": "OH₂", "length_ang": 2.187, "bond_order": 0.45, "charge": -0.69, "hydrogen_bonds_accepted": 0, "angle_from_the_leaving_atom": 83}, {"atoms": "Hf6–O8", "group": "OH", "length_ang": 1.988, "bond_order": 0.9, "charge": -0.84, "hydrogen_bonds_accepted": 0, "angle_from_the_leaving_atom": 97}, {"atoms": "Hf6–O9", "group": "OH₂", "length_ang": 2.289, "bond_order": 0.34, "charge": -0.7, "hydrogen_bonds_accepted": 0, "angle_from_the_leaving_atom": 83}, {"atoms": "Hf6–O10", "group": "OH₂", "length_ang": 2.212, "bond_order": 0.42, "charge": -0.7, "hydrogen_bonds_accepted": 0, "angle_from_the_leaving_atom": 90}, {"atoms": "Hf6–O11", "group": "OH", "length_ang": 1.994, "bond_order": 0.87, "charge": -0.85, "hydrogen_bonds_accepted": 0, "angle_from_the_leaving_atom": 163}]}, {"point": "saddle 1", "what": "Between the two ends of its descents, Hf6–O5 breaks.", "unstable_mode_per_cm": "97i", "that_mode_mostly_changes": ["O5–Hf6"], "free_energy_at_25_C_kJ_per_mol": {"ωB97M-V": -12.1, "PBE0-D3(BJ)": 12.1, "r²SCAN-D4": -7.7, "LC-ωPBE-D3(BJ)": -2.2, "ωB97M-V in C-PCM": -30.7}, "energy_without_thermal_terms_by_ωB97M-V_kJ_per_mol": -102.3, "centre": "Hf6", "centre's_charge": 1.76, "centre's_neighbours": [{"atoms": "Hf6–O5", "group": "OH(Ti), which leaves", "length_ang": 2.863, "bond_order": 0.12, "charge": -0.78, "hydrogen_bonds_accepted": 1}, {"atoms": "Hf6–O7", "group": "OH₂", "length_ang": 2.263, "bond_order": 0.36, "charge": -0.7, "hydrogen_bonds_accepted": 0, "angle_from_the_leaving_atom": 81}, {"atoms": "Hf6–O8", "group": "OH", "length_ang": 2.043, "bond_order": 0.73, "charge": -0.82, "hydrogen_bonds_accepted": 1, "angle_from_the_leaving_atom": 70}, {"atoms": "Hf6–O9", "group": "OH₂", "length_ang": 2.326, "bond_order": 0.31, "charge": -0.71, "hydrogen_bonds_accepted": 0, "angle_from_the_leaving_atom": 58}, {"atoms": "Hf6–O10", "group": "OH", "length_ang": 2.013, "bond_order": 0.82, "charge": -0.88, "hydrogen_bonds_accepted": 0, "angle_from_the_leaving_atom": 80}, {"atoms": "Hf6–O11", "group": "OH", "length_ang": 1.996, "bond_order": 0.9, "charge": -0.84, "hydrogen_bonds_accepted": 0, "angle_from_the_leaving_atom": 156}, {"atoms": "Hf6–O13", "group": "OH₂", "length_ang": 2.306, "bond_order": 0.33, "charge": -0.68, "hydrogen_bonds_accepted": 0, "angle_from_the_leaving_atom": 127}]}, {"point": "the products' complex", "molecules": "HfH₉O₆⁺ + TiH₄O₄ + H₂O", "free_energy_at_25_C_kJ_per_mol": {"ωB97M-V": -50.2, "PBE0-D3(BJ)": -37.0, "r²SCAN-D4": -45.0, "LC-ωPBE-D3(BJ)": -46.9, "ωB97M-V in C-PCM": -71.5}, "energy_without_thermal_terms_by_ωB97M-V_kJ_per_mol": -116.8, "centre": "Hf6", "centre's_charge": 1.76, "centre's_neighbours": [{"atoms": "Hf6–O5", "group": "OH(Ti), which leaves", "length_ang": 4.279, "bond_order": 0, "charge": -0.79, "hydrogen_bonds_accepted": 1}, {"atoms": "Hf6–O7", "group": "OH", "length_ang": 1.989, "bond_order": 0.9, "charge": -0.84, "hydrogen_bonds_accepted": 0}, {"atoms": "Hf6–O8", "group": "OH₂", "length_ang": 2.302, "bond_order": 0.33, "charge": -0.71, "hydrogen_bonds_accepted": 0}, {"atoms": "Hf6–O9", "group": "OH₂", "length_ang": 2.235, "bond_order": 0.39, "charge": -0.71, "hydrogen_bonds_accepted": 0}, {"atoms": "Hf6–O10", "group": "OH", "length_ang": 1.989, "bond_order": 0.89, "charge": -0.84, "hydrogen_bonds_accepted": 0}, {"atoms": "Hf6–O11", "group": "OH₂", "length_ang": 2.266, "bond_order": 0.35, "charge": -0.71, "hydrogen_bonds_accepted": 0}, {"atoms": "Hf6–O12", "group": "OH", "length_ang": 2.047, "bond_order": 0.72, "charge": -0.82, "hydrogen_bonds_accepted": 1}]}], "barrier": {"at_25_C_kJ_per_mol": {"ωB97M-V": 61.4, "PBE0-D3(BJ)": 72.7, "r²SCAN-D4": 61.3, "LC-ωPBE-D3(BJ)": 68.8, "ωB97M-V in C-PCM": 68.2}, "range_over_the_methods_kJ_per_mol": 11.4, "that_range_as_percent_of_ωB97M-V's_barrier": 19, "by_ωB97M-V_it_runs": "from the reactants' complex to saddle 1", "its_parts_by_ωB97M-V_kJ_per_mol": {"energy_in_a_vacuum": 105.6, "the_continuum": -53.3, "zero_point_energy": 2.5, "thermal_enthalpy": -4.4, "minus_T_times_entropy": 11.1}, "the_same_rise_by_the_structures'_B3LYP-D4_kJ_per_mol": 82.2}, "rates": [{"celsius": 25, "barrier_by_ωB97M-V_kJ_per_mol": 61.4, "log10_of_the_rate_per_second_with_1_mol_per_L_of_etchant": {"ωB97M-V": 2.0, "PBE0-D3(BJ)": 0.1, "r²SCAN-D4": 2.1, "LC-ωPBE-D3(BJ)": 0.7, "ωB97M-V in C-PCM": 0.8}}, {"celsius": 80, "barrier_by_ωB97M-V_kJ_per_mol": 63.1, "log10_of_the_rate_per_second_with_1_mol_per_L_of_etchant": {"ωB97M-V": 3.5, "PBE0-D3(BJ)": 1.9, "r²SCAN-D4": 3.6, "LC-ωPBE-D3(BJ)": 2.4, "ωB97M-V in C-PCM": 2.5}}, {"celsius": 160, "barrier_by_ωB97M-V_kJ_per_mol": 65.6, "log10_of_the_rate_per_second_with_1_mol_per_L_of_etchant": {"ωB97M-V": 5.0, "PBE0-D3(BJ)": 3.7, "r²SCAN-D4": 5.1, "LC-ωPBE-D3(BJ)": 4.2, "ωB97M-V in C-PCM": 4.2}}], "net_reaction": {"about": "That bond's reaction with the neutral reagent, between separate molecules in the continuum with no explicit water, each at 1 mol/L but for water, which is pure. Against eight measured equilibria, ωB97M-V's net reactions are 28 kJ/mol (109%) too favourable for the four in which HF replaces a borate's OH, and 6 (47%) off on average for the rest.", "smiles": "O + [OH][Ti]([OH])([OH])[O][Hf]([OH])([OH])[OH] >> [OH][Hf]([OH])([OH])[OH] + [OH][Ti]([OH])([OH])[OH]", "free_energy_at_25_C_kJ_per_mol": {"ωB97M-V": 13.5, "PBE0-D3(BJ)": 16.0, "r²SCAN-D4": 15.8, "LC-ωPBE-D3(BJ)": 14.1, "CCSD(T)": 25.1, "ωB97M-V in C-PCM": 9.1}, "energy_without_thermal_terms_by_ωB97M-V_kJ_per_mol": 45.4}, "starts_in_the_search": 11261, "series": ["Hf(OH)₃ bound to a metal through O, in which what changes is the group that leaves", "Hf(OH)₃–OTi(OH)₃ with each etchant"], "structures_ang": {"the separate cluster": ["O -1.868 -0.733 -0.829", "Ti -1.144 0.907 -1.167", "O -2.305 2.249 -0.706", "O -0.776 1.115 -2.953", "O 0.347 0.923 -0.173", "Hf 1.248 -0.377 1.048", "O 1.393 0.320 2.903", "O 3.083 -0.868 0.492", "O -0.031 -1.913 0.957", "H -1.356 -1.322 -0.225", "H -2.682 2.378 0.179", "H -0.194 0.531 -3.464", "H 0.647 0.546 3.477", "H 3.427 -0.907 -0.412", "H 0.211 -2.847 0.873"], "the reactants' complex": ["O 0.422 3.444 0.519", "Ti 0.005 1.742 1.031", "O -1.313 1.729 2.331", "O 1.547 0.835 1.625", "O -0.547 0.753 -0.286", "Hf -0.366 -1.088 -1.255", "O -2.110 -1.589 -0.033", "O -1.295 -0.572 -2.935", "O 1.019 -1.544 0.510", "O 1.558 -0.437 -2.130", "O -0.136 -3.035 -1.621", "O 3.276 0.699 -0.532", "O -3.201 -0.152 1.818", "H 0.365 3.794 -0.384", "H -1.433 2.435 2.986", "H 1.937 1.000 2.499", "H -2.548 -1.012 0.682", "H -1.445 -1.095 -3.734", "H 1.755 -2.167 0.410", "H 2.754 0.833 0.294", "H 2.245 0.026 -1.543", "H 1.523 0.042 -2.973", "H 1.346 -0.770 1.042", "H 0.107 -3.824 -1.122", "H 3.541 1.588 -0.816", "H -2.426 -2.500 0.061", "H -2.575 0.579 2.055", "H -4.005 0.288 1.502"], "saddle 1": ["O -1.691 -2.689 -2.822", "Ti -1.383 -1.376 -1.587", "O -2.686 -0.244 -2.199", "O -2.086 -1.622 0.141", "O 0.044 -0.153 -1.585", "Hf 1.206 0.835 0.837", "O -0.786 0.132 1.648", "O 1.592 -1.164 0.652", "O -0.252 2.128 -0.432", "O 2.493 1.587 -0.515", "O 2.440 0.806 2.406", "O 0.215 -2.693 -0.884", "O 0.563 2.714 2.007", "H -1.122 -3.473 -2.885", "H -2.839 0.665 -1.899", "H -3.025 -1.406 0.261", "H -1.289 -0.570 1.134", "H 2.106 -1.600 1.346", "H -0.357 1.520 -1.203", "H -0.055 -3.512 -0.441", "H 3.435 1.375 -0.443", "H 0.856 -0.335 -2.085", "H 0.117 2.958 -0.777", "H 2.747 1.586 2.889", "H 0.798 -2.174 -0.233", "H -1.434 0.814 1.884", "H -0.284 3.149 1.814", "H 0.677 2.743 2.971"], "the products' complex": ["O -2.205 2.102 0.736", "Ti -2.805 0.445 0.921", "O -4.532 0.321 1.450", "O -2.533 -0.340 -0.745", "O -1.653 -0.407 2.088", "Hf 1.582 0.967 -0.352", "O 3.191 1.181 0.797", "O 2.494 -0.865 -1.407", "O 0.714 -0.677 0.888", "O 2.220 2.075 -1.876", "O -0.164 0.378 -1.670", "O 0.359 2.293 0.615", "O 1.223 -3.029 -0.392", "H -1.189 2.240 0.683", "H -5.145 1.059 1.603", "H -2.854 -1.235 -0.945", "H -1.915 -1.086 2.731", "H 3.463 -0.924 -1.408", "H 0.780 -1.605 0.558", "H 0.683 2.793 1.378", "H 2.010 2.123 -2.817", "H -0.150 -0.590 1.378", "H -0.310 0.879 -2.488", "H -1.059 0.057 -1.353", "H 2.151 -1.756 -1.143", "H 3.411 0.809 1.661", "H 0.537 -3.452 -0.934", "H 1.697 -3.755 0.043"]}, "run_times": ["search by a learned potential (OrbMol-v2) plus a model of solvation (28 atoms): 745 s on 32 vCPUs (AMD EPYC).", "convergence of saddles, with the descents to their ends, by B3LYP-D4 in C-PCM water, in PySCF, 2 runs (28 atoms): 917 to 1,488 s each on 16 vCPUs (AMD EPYC).", "relaxation of the lowest candidates by B3LYP-D4 in C-PCM water, in PySCF, 3 runs (28 atoms): 122 to 768 s each on 16 vCPUs (AMD EPYC).", "search by a learned potential (OrbMol-v2) plus a model of solvation, 5 runs (13 to 28 atoms): 116 to 969 s each on 16 vCPUs (AMD EPYC, Intel Xeon).", "vibrations by B3LYP-D4 in C-PCM water, in PySCF, 4 runs (28 atoms): 830 to 1,335 s each on 32 vCPUs (AMD EPYC, Intel Xeon).", "def2-TZVPD single points in PySCF, in four functionals in SMD water, and in ωB97M-V also in C-PCM and a vacuum, 5 runs (28 atoms): 857 to 972 s each on 8 vCPUs (AMD EPYC, Intel Xeon).", "relaxation of the lowest candidates by B3LYP-D4 in C-PCM water, in PySCF (15 atoms): 402 s on 8 vCPUs (AMD EPYC).", "vibrations by B3LYP-D4 in C-PCM water, in PySCF (15 atoms): 291 s on 16 vCPUs (AMD EPYC).", "relaxation of the lowest candidates by B3LYP-D4 in C-PCM water, in PySCF, 4 runs (3 to 13 atoms): 17 to 189 s each on 4 vCPUs (AMD EPYC).", "vibrations by B3LYP-D4 in C-PCM water, in PySCF, 4 runs (3 to 13 atoms): 7 to 174 s each on 4 vCPUs (AMD EPYC, Intel Xeon).", "search by a learned potential (OrbMol-v2) plus a model of solvation, 3 runs (3 to 9 atoms): 10 to 290 s each on 4 vCPUs (AMD EPYC, Intel Xeon).", "def2-TZVPD single points in PySCF, in four functionals in SMD water, and in ωB97M-V also in C-PCM and a vacuum, 5 runs (3 to 15 atoms): 18 to 502 s each on 4 vCPUs (AMD EPYC)."]}